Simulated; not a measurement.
{"formula": "Ba2Pd6ZnGa", "space_group": "C2/m", "property": "optical response and colour of a metal", "method": {"name": "r²SCAN", "program": "dft", "known_error": "In our tests on 21 metals, its reflectance near 633 nm missed the measured one by 4 percentage points in the median, but by 19 to 28 in copper, TiN and AuAl₂, and in an earlier test by 38 in VN."}, "notes": ["The spectrum is that of independent particles, without local fields or spin–orbit coupling. The free electrons' damping isn't calculated, but taken as 0.1 eV. The transitions between bands are smeared by 0.1 eV, and their lifetimes, which would smooth peaks and dips, are left out.", "A reflectance is a flat surface's at normal incidence, and the colour is that of its mirror reflection in daylight. They and ε are means over polarisations. The film is free-standing and has that mean ε, and the sunlight is AM1.5G. The sphere is far smaller than the wavelength, and a value for a range is a mean over photon energy.", "The lowest plasmon is taken as the first energy at which ε₁ rises through zero with an ε₂ under 2, or under 5 if that zero is sharp."], "values": {"unscreened_plasma_energy_of_free_electrons_eV": 3.66, "least_unscreened_plasma_energy_over_polarisations_eV": 3.24, "polarisation_of_plasmon_and_onset": "in the direction in which the crystal conducts best", "lowest_plasmon_eV": null, "interband_onset_eV": null, "reflectance_percent": {"450 nm": 52, "550 nm": 52, "633 nm": 49, "650 nm": 48}, "permittivity_at_633_nm": {"ε1": 5.7, "ε2": 19}, "interband_ε2": {"0.5 eV": 8.7, "0.75 eV": 19, "1 eV": 15, "1.25 eV": 14, "1.5 eV": 15, "2 eV": 19, "3 eV": 12, "5 eV": 4.3}, "colour_CIELAB": {"L*": 77, "a*": -2, "b*": -1, "C*": 2}, "sunlight_absorbed_by_an_opaque_piece_percent": 50, "daylight_through_a_10_nm_film_percent": 23, "width_of_hyperbolic_range_eV": 0.0, "absorption_of_a_small_sphere_in_water_um2_per_um3": {"400 to 700 nm": 16, "700 to 1350 nm": 6.3}, "mean_interband_ε2_from_800_to_2500_nm": 15}, "structure": {"cell": {"a": 12.353, "b": 5.623, "c": 8.379, "beta": 131.97}, "sites": [["Ba", "4i", 0.2539, 0, 0.8007], ["Pd", "4i", 0.2499, 0, 0.3927], ["Pd", "8j", 0.017, 0.2477, 0.2715], ["Zn", "2a", 0, 0, 0], ["Ga", "2d", 0, 0.5, 0.5]], "relaxed_in": "r²SCAN", "starting_structure": "a calculated one from the Alexandria database"}, "ground_state": {"method": "r²SCAN", "program": "dft", "energy_above_hull_meV_per_atom": 67, "magnetic_order": "none"}, "notes_on_the_results": {"notes": ["The free electrons' plasma energy is 3.66 eV (4.1 at 5° from c, 3.6 along b and 3.2 nearly perpendicular to the bc plane). The plasmon is given for light polarised in the direction in which the crystal conducts best. That polarisation's ε₁ first rises through zero at 1.00 eV, but with an ε₂ of 18 that is too damped to count as a plasmon. That polarisation has no plasmon up to 24 eV.", "Up to 8 eV, the mean ε₂ of the transitions between bands has local peaks of 19 at 0.8 eV and 20 at 2.1 eV. For light polarised in the direction in which the crystal conducts best, the ε₂ of the transitions between bands is already over 1 at 0.3 eV, the lowest energy that is looked at, so no onset is given.", "At 633 nm, depending on the polarisation, the reflectance runs from 45 to 54%, a contrast of 9 points.", "The absorption of a small sphere of it in water has no strong, clear peak between 0.5 and 5 eV, but rises to 102 μm² per μm³ by 5 eV. The sphere's plasmon needs ε₁ near −3.5 and a small ε₂.", "From 5.92 eV to 7.40 eV, ε₁ is negative for one polarisation and positive for another, and that is the widest of several such stretches. But to count as hyperbolic it has to be larger in size than ε₂ in both, and no such range is 0.05 eV wide. Within that stretch it comes nearest at 6.76 eV, where ε is −0.67 + 2.7i along c and 0.70 + 2.7i perpendicular to the bc plane."]}, "run_times": {"this_property": ["r²SCAN single point with independent-particle optics (10 atoms, 288 k-points, 144-point k-mesh for the optics, 180 bands, k·p interpolation between the k-points): 99 s on 16 vCPUs (Intel Xeon)."]}}